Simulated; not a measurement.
{"formula": "Cs3SbF8", "space_group": "P6_3mc", "property": "refractive index and optical absorption", "method": {"name": "r²SCAN by independent particles, moved to HSE06's gap, without excitons, local fields, phonons or spin–orbit coupling", "program": "dft", "known_error": "In our tests on 54 crystals with direct gaps over 1.2 eV, it missed the refractive index measured below the gap by 3% on average, while Abbe numbers were about a quarter too high, and absorption near the edge was often only half the measured."}, "notes": ["If p, d or f levels of Sb form a band edge, spin–orbit coupling mixes them, which can brighten a weak or forbidden transition, though not one that parity forbids, and can shrink the spread between polarisations.", "The onsets rest on HSE06's gap, which is too narrow in such halides, and leave out excitons, which lower a real edge and so take back part of that error. In our tests on five, that gap lay from 1.5 eV under the measured edge of absorption to 0.3 above it.", "The remaining notes are on the crystal's structure and ground state.", "The gap of a halide in r²SCAN is typically 25 to 35% too narrow, by our tests."], "values": {"refractive_index_at_long_wavelengths": 1.49, "electronic_permittivity": 2.23, "refractive_index_at_589_nm": 1.5, "birefringence_at_long_wavelengths": 0.003, "birefringence_at_589_nm": 0.003, "abbe_number": 78, "onset_of_direct_absorption_at_1_per_μm_eV": 5.32, "onset_above_band_gap_eV": 0.25, "onset_of_direct_absorption_at_10_per_μm_eV": 7.73, "direct_absorption_at_589_nm_per_μm": 0, "efficiency_of_an_ideal_solar_cell_0.5_μm_thick_by_direct_absorption_percent": 0.0}, "structure": {"cell": {"a": 8.938, "c": 6.982}, "sites": [["Cs", "6c", 0.1589, 0.8411, 0], ["Sb", "2b", "1/3", "2/3", 0.4963], ["F", "2a", 0, 0, 0.2542], ["F", "2b", "1/3", "2/3", 0.7818], ["F", "6c", 0.2117, 0.7883, 0.5733], ["F", "6c", 0.4306, 0.5694, 0.3173]], "relaxed_in": "r²SCAN", "starting_structure": "a guess, made by putting other elements into another crystal's structure, and relaxing or resizing it with learned potentials"}, "ground_state": {"method": "r²SCAN", "program": "dft", "energy_above_hull_meV_per_atom": 0, "magnetic_order": "none"}, "notes_on_the_results": {"notes": ["Every transition is moved up by 1.35 eV, which makes the least direct gap 5.07 eV, as in HSE06. That is also its band gap.", "The transition across r²SCAN's least direct gap, at Γ, is weak: its Kane energy 2|p|²/m is 0.06 eV, as a mean over polarisations (0.00 across c and 0.18 along c). The first transition at that point whose mean Kane energy is 1 eV or more lies 2.65 eV higher.", "Some polarisation reaches 1 per μm at 5.28 eV, and at 5.50 eV all of them do, a spread of 0.21 eV. By axis, it is first reached at 5.28 eV across c and 5.50 eV along c.", "Up to 12 eV, the mean ε₂, smoothed by 0.1 eV, has peaks of 0.13 at 5.7 eV, 1.3 at 8.1 eV, 0.32 at 9.1 eV and 2.4 at 10.7 eV."]}, "run_times": {"this_property": ["HSE06 single point with band energies (24 atoms, 3×3×3 k-mesh, bands at 4 k-points): 35 s on 16 vCPUs (AMD EPYC).", "r²SCAN single point with independent-particle optics (24 atoms, 4×4×4 k-mesh, 191 bands, k·p interpolation between the k-points): 56 s on 4 vCPUs (AMD EPYC).", "r²SCAN single point with independent-particle optics (24 atoms, 4×4×4 k-mesh, 1 k-point for the optics, 49 empty bands): 31 s on 4 vCPUs (AMD EPYC).", "Together these used 15 vCPU-minutes."]}}